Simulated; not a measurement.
{"conductor": "TaC (rock salt)", "space_group": "Fm-3m (225)", "shape": "a free-standing wire along [110]", "atoms_in_the_bare_cut's_repeat": "Ta4C4", "nominal_diameter_nm_at_r²SCAN's_lattice": 0.6, "series": ["The wires of TaC (rock salt) along [110]"], "about": "The ballistic conductance counts the channels that are open along the current, with the atoms at rest. It's the most that this perfect periodic structure could pass, with ideal contacts, and isn't a resistivity: a real line conducts far less once it's longer than a mean free path, and roughness can scatter its surface's states most.", "method": "Plane-wave PAW DFT in VASP, in r²SCAN, PBEsol and RPBE, at 450 eV, with the datasets C and Ta_pv, about 11 Å of vacuum and no dipole correction. The structure is r²SCAN's, and in PBEsol and RPBE it's scaled evenly to that method's own bulk volume, without being relaxed again. The self-consistent run, which gives the work function, has a Gaussian smearing of 0.06 eV, and k-points that span 60 Å or more. In its fixed potential we took the bands and their slopes at 56 k-points in r²SCAN, on a mesh that is 10 times as fine near the Fermi level. Our own script then continued each level linearly across its cell of that mesh, found the chemical potential at 300 K, and averaged the number of open channels over the electrons' energies. The bulk's values are calculated likewise, along the same direction. The nominal diameter and cross-section are those of a cylinder that holds the conductor's atoms at the bulk's mean volume for an atom. The excess energy is at 0 K, over as much of the bulk crystal as its atoms make. 1 fΩ m² is 10⁻¹⁵ Ω m², and one quantum is 77.5 µS.", "structure_found_by": "Of the round cuts of about this diameter through the crystal, we took the one that breaks the fewest bonds for its girth and keeps near the formula, by a count of bonds and not by DFT. It keeps r²SCAN's bulk lattice along its axis, in the shortest repeat. PBEsol relaxed all its atoms, both as cut and from a shaken start with no symmetry. The shaken one ended no lower, to within 5 meV, so r²SCAN then relaxed the other. Longer repeats and other packings weren't searched, so it needn't be the lowest form, and a real wire might reconstruct or break up. r²SCAN's relaxation has 0.1 eV of smearing, and k-points that span 80 Å or more. With those it also tried a start with parallel moments and one with mixed signs. The cell is 0.289 eV lower with moments, so it was relaxed again with them, and the other methods start from those. Each method's final run also started from larger moments, whose state is taken, with no further relaxation, if it's over 3 meV lower. r²SCAN was also searched again with its final run's settings, from parallel and mixed moments, and the lowest settled state is taken if it's over 3 meV lower, in that method alone and with no further relaxation. Another magnetic order may be lower still.", "tests": "Our sums gave free electrons' exact conductance within 1% in one, two and three dimensions, but they can miscount at a node or a small gap, usually upwards, unless the mesh there is very fine. Several metals' bulk conductances are within about 1% of those that a second code, our DFT code, gave by another method, and CoSi's and CuAl2's within 3%. A finer mesh moved most tested bulks' by at most about 1%. In six wires, of Cu, Ru, Mo, NiAl, CoSi and NbAs, a cutoff of 600 eV, 5 Å more vacuum or denser k-points in the self-consistent run moved r²SCAN's conductance by at most 1.3%, its excess energy by 0.2% and its work function by 0.09 eV (2%). Two other settings matter more. ", "lab_check": "The conductance hasn't been checked against measurements. The work functions missed our check, on 24 clean faces of ten elements, in films of 1.5 nm or more, against Derry, Kern and Worth's recommended values (as arXiv:1902.07811 quotes them). On average r²SCAN's were 0.28 eV (5.9%) off, PBEsol's 0.20 eV (4.2%) and RPBE's 0.41 eV (8.7%), mostly too low, where our mark was 5%. Their changes between faces were 38 to 43% off, against a mark of 35%, though about 89% had the right sign.", "doubts": ["Some of these results are doubtful; see the notes after them."], "results": {"r²SCAN": {"ballistic_conductance_along": {"[110]": {"in_quanta_of_2e2_over_h": 0.921, "per_area_of_the_cross_section_per_fOhm_m2": 0.253, "the_bulk's_per_fOhm_m2": 1.07, "over_the_bulk's": 0.235, "quanta_with_the_chemical_potential_shifted_by_eV": {"-0.2": 1.08, "-0.1": 0.995, "+0.1": 1.23, "+0.2": 2.81}, "percent_in_the_up_spin": 50, "conductivity_over_the_bulk's_if_all_states_had_one_lifetime": 0.14}}, "density_of_states_at_the_chemical_potential_per_eV_and_atom_of_the_conductor": 0.0896, "the_bulk's_density_of_states": 0.3, "work_function_eV": 3.96, "excess_energy_eV_per_atom": 1.507, "excess_energy_per_nominal_surface_J_m2": 3.25, "moments_in_the_atoms'_spheres_muB": {"least": -0.34, "most": 0.34, "sum": 0.0}}, "PBEsol": {"lengths_scaled_by": 0.9945, "ballistic_conductance_along": {"[110]": {"in_quanta_of_2e2_over_h": 0.383, "per_area_of_the_cross_section_per_fOhm_m2": 0.106, "the_bulk's_per_fOhm_m2": 1.08, "over_the_bulk's": 0.0981, "quanta_with_the_chemical_potential_shifted_by_eV": {"-0.2": 2.12, "-0.1": 1.06, "+0.1": 2.25, "+0.2": 3.65}, "conductivity_over_the_bulk's_if_all_states_had_one_lifetime": 0.0203}}, "gap_eV": 0.11, "density_of_states_at_the_chemical_potential_per_eV_and_atom_of_the_conductor": 0.168, "the_bulk's_density_of_states": 0.309, "work_function_eV": 3.97, "excess_energy_eV_per_atom": 1.621, "excess_energy_per_nominal_surface_J_m2": 3.53, "moments_in_the_atoms'_spheres_muB": {"least": -0.27, "most": 0.27, "sum": 0.0}}, "RPBE": {"lengths_scaled_by": 1.0068, "ballistic_conductance_along": {"[110]": {"in_quanta_of_2e2_over_h": 0.357, "per_area_of_the_cross_section_per_fOhm_m2": 0.0966, "the_bulk's_per_fOhm_m2": 1.06, "over_the_bulk's": 0.0913, "quanta_with_the_chemical_potential_shifted_by_eV": {"-0.2": 1.58, "-0.1": 0.931, "+0.1": 1.75, "+0.2": 3.28}, "percent_in_the_up_spin": 50, "conductivity_over_the_bulk's_if_all_states_had_one_lifetime": 0.0308}}, "gap_eV": 0.08, "density_of_states_at_the_chemical_potential_per_eV_and_atom_of_the_conductor": 0.0835, "the_bulk's_density_of_states": 0.321, "work_function_eV": 3.84, "excess_energy_eV_per_atom": 1.342, "excess_energy_per_nominal_surface_J_m2": 2.85, "moments_in_the_atoms'_spheres_muB": {"least": -0.31, "most": 0.31, "sum": 0.0}}, "PBEsol+SOC": {"no_result": "It's magnetic in PBEsol, and we added spin–orbit coupling only where there are no moments."}}, "agreement_on_the_conductance_per_area": {"[110]": {"range_across_methods_as_percent_of_their_mean": 103, "it_is": "below the bulk's in every method"}}, "inside_the_wire": {"about": "In r²SCAN. The shares of the conductance along [110] weigh each state by its projections on the atoms' spheres, which favour d orbitals.", "a_bond_joins_atoms_of_the_ideal_cut_within_A": 2.68, "percent_of_the_bulk's_bonds_lost": 33, "mean_change_in_a_bond's_length_percent": -4.1, "widest_distance_across_between_nuclei_A": 4.9, "percent_of_atoms_that_lost_a_bond": 100, "percent_of_the_conductance_on_those": 100}, "structure_in_r²SCAN": {"repeat_A": [[3.1587, 0.0, 0.0]], "currents'_directions": {"[110]": [1.0, 0.0, 0.0]}, "atoms_A": [["C", 1.579, 2.61, 7.031], ["Ta", 0.0, 3.681, 5.755], ["Ta", 1.579, 4.419, 8.275], ["C", 0.0, 5.49, 6.999], ["Ta", 0.0, 1.979, 8.283], ["C", 1.579, 4.52, 4.664], ["Ta", 1.579, 6.121, 5.746], ["C", 0.0, 3.58, 9.365]], "their_moments_muB": [-0.01, 0.01, -0.01, 0.01, 0.34, 0.01, -0.34, -0.01]}, "notes_on_the_results": {"doubts": ["It has moments in r²SCAN, unlike the bulk in these runs. r²SCAN tends to overestimate a metal's moments, so they may be too large or spurious.", "In PBEsol and RPBE it has a gap, so only thermal carriers conduct, and their number is very unsure, as these functionals usually underestimate gaps. The work function is then counted from within that gap."]}, "run_times": ["r²SCAN relaxation of a bulk crystal, in VASP, 2 runs (2 atoms): 13 to 32 s each on 16 vCPUs (AMD EPYC, Intel Xeon).", "r²SCAN bands of a bulk crystal, in VASP (2 atoms): 261 s on 16 vCPUs (Intel Xeon).", "PBEsol relaxation of a bulk crystal, in VASP, 2 runs (2 atoms): 7 to 17 s each on 16 vCPUs (AMD EPYC, Intel Xeon).", "PBEsol bands of a bulk crystal, in VASP (2 atoms): 81 s on 16 vCPUs (Intel Xeon).", "RPBE relaxation of a bulk crystal, in VASP, 2 runs (2 atoms): 14 to 15 s each on 16 vCPUs (AMD EPYC, Intel Xeon).", "RPBE bands of a bulk crystal, in VASP (2 atoms): 110 s on 16 vCPUs (Intel Xeon).", "PBEsol bands with spin–orbit coupling of a bulk crystal, in VASP (2 atoms): 362 s on 16 vCPUs (Intel Xeon).", "PBEsol relaxation of a wire, in VASP, 2 runs (8 atoms): 82 to 100 s each on 16 vCPUs (AMD EPYC, Intel Xeon).", "r²SCAN relaxation of a wire, in VASP, 2 runs (8 atoms): 166 to 707 s each on 16 vCPUs (AMD EPYC, Intel Xeon).", "r²SCAN single point of a wire, in VASP, 5 runs (8 atoms): 175 to 420 s each on 16 vCPUs (AMD EPYC, Intel Xeon).", "r²SCAN bands of a wire, in VASP (8 atoms): 952 s on 16 vCPUs (AMD EPYC).", "r²SCAN single point of a bulk crystal, in VASP (2 atoms): 60 s on 16 vCPUs (AMD EPYC).", "PBEsol bands of a wire, in VASP (8 atoms): 416 s on 16 vCPUs (AMD EPYC).", "PBEsol single point of a wire, in VASP (8 atoms): 70 s on 16 vCPUs (Intel Xeon).", "PBEsol single point of a bulk crystal, in VASP (2 atoms): 29 s on 16 vCPUs (AMD EPYC).", "RPBE bands of a wire, in VASP (8 atoms): 449 s on 16 vCPUs (AMD EPYC).", "RPBE single point of a wire, in VASP (8 atoms): 91 s on 16 vCPUs (Intel Xeon).", "RPBE single point of a bulk crystal, in VASP (2 atoms): 25 s on 16 vCPUs (Intel Xeon)."]}